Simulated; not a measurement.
{"formula": "CaAg4F7", "space_group": "P-1", "property": "altermagnetism and spin splitting", "method": {"name": "r²SCAN", "program": "dft", "known_error": "Its classing of a given order agreed with a second analysis for all 137 antiferromagnets in our tests, so it is as sure as the calculated order and structure."}, "notes": ["These values belong to the calculated collinear order, which may well not be the real one, and another order would have others.", "The remaining notes are on the crystal's structure and ground state.", "Without a U, r²SCAN can turn an insulating oxide or halide with moments into a metal.", "r²SCAN can give a metal moments that are too large, or that the real one lacks, and can choose the wrong order."], "caution": "The crystal's structure or ground state is in some doubt; see the notes after the results.", "values": {"is_altermagnet": false, "largest_spin_moment_within_a_sphere_μB": 0.3}, "structure": {"cell": {"a": 4.37, "b": 6.077, "c": 7.272, "alpha": 76.88, "beta": 88.74, "gamma": 80.48}, "sites": [["Ag", "2i", 0.1136, 0.7252, 0.4722], ["Ag", "2i", 0.428, 0.3357, 0.164], ["Ca", "1a", 0, 0, 0], ["F", "1d", 0.5, 0, 0], ["F", "2i", 0.0603, 0.846, 0.7455], ["F", "2i", 0.0905, 0.6468, 0.1843], ["F", "2i", 0.3873, 0.2791, 0.516]], "relaxed_in": "r²SCAN", "starting_structure": "a calculated one from the Alexandria database"}, "ground_state": {"method": "r²SCAN", "program": "dft", "energy_above_hull_meV_per_atom": 88, "magnetic_order": "antiferromagnetic", "kind_of_order_is_decided_in_this_method": false}, "notes_on_the_results": {"notes": ["In the calculated order, spins are opposed in all of the Ag1–Ag1 pairs at 3.00 Å and in all at 3.44 Å. An element's sites are numbered as they come in the structure. The real crystal's pattern can be another.", "It isn't an altermagnet, since an inversion takes one spin's atoms to the other's, which makes the two spins' bands the same at every k-point. None of the orders that were searched is one.", "The remaining notes are on the crystal's structure and ground state.", "The magnetic order is undecided, since the lowest states are too close to rank with confidence.", "The ground state's Fermi level lies about 0.6 eV below a gap of about 1.0 eV, with 1 hole between them for every 12 atoms."]}}